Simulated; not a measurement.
{"formula": "HF", "space_group": "Cmcm", "property": "spin–orbit splittings at the band edges", "method": {"name": "r²SCAN with spin–orbit coupling", "program": "dft", "known_error": "In our tests on 11 semiconductors with no atom heavier than tellurium, r²SCAN's split-off energies were typically 5% under the measured ones (in Carrier and Wei, arXiv:cond-mat/0403409), while its gaps are usually too narrow, and its spin splittings have had only one test against measurement (Sakano et al., arXiv:1205.3005)."}, "notes": ["The bands, and so the gap, were made self-consistent with spin–orbit coupling, with no atom moved.", "The crystal has an inversion, which with time reversal keeps every level twofold, so no band's spins are split.", "The remaining notes are on the crystal's structure and ground state.", "In a crystal of molecules, the gap in r²SCAN+rVV10 was typically 35 to 45% narrower than by G₀W₀ in our tests."], "caution": "The crystal's structure or ground state is in some doubt; see the notes after the results.", "values": {"r²SCAN_gap_without_the_coupling_eV": 8.23, "r²SCAN_gap_with_the_coupling_eV": 8.23, "valence_top_at": "Γ", "conduction_bottom_at": "Γ", "valence_spin_splitting_meV": 0, "valence_spin_splitting_coefficient_α_eV_Å": 0, "conduction_spin_splitting_meV": 0, "conduction_spin_splitting_coefficient_α_eV_Å": 0}, "structure": {"cell": {"a": 2.906, "b": 4.418, "c": 5.169}, "sites": [["H", "4c", 0, 0.0666, 0.25], ["F", "4c", 0, 0.8534, 0.25]], "relaxed_in": "r²SCAN+rVV10", "starting_structure": "a calculated one from the Materials Project"}, "ground_state": {"method": "r²SCAN+rVV10", "program": "dft", "energy_above_hull_meV_per_atom": 46, "magnetic_order": "none"}, "notes_on_the_results": {"notes": ["Without the coupling, neither edge is a threefold level that lies clear of the other bands, so no split-off energy is given.", "The remaining notes are on the crystal's structure and ground state.", "The crystal's relaxation began in space group Cmc2_1 with 4 atoms in the primitive cell, and ended within 0.03 Å of the higher symmetry of space group Cmcm.", "The crystal lies 46 meV per atom above another structure of this formula, one from our own calculations in space group Cmc2_1."]}, "run_times": {"this_property": ["r²SCAN single point, 2 runs (4 atoms): 4 s (288 k-points) and 8 s (1,176 k-points) on 4 vCPUs (Intel Xeon).", "r²SCAN single point with band energies, 2 runs (4 atoms, 288 k-points): 5 s (bands at 16 k-points) and 6 s (bands at 283 k-points) on 4 vCPUs (Intel Xeon).", "r²SCAN+SOC single point with band energies (4 atoms, 288 k-points, with a search for the band edges over many further k-points): 7 s on 4 vCPUs (Intel Xeon).", "Together these used 2.0 vCPU-minutes."]}}